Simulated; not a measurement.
{"formula": "BiNiTaO6", "space_group": "P4_2nm", "property": "magnetic ordering temperature, exchange couplings and magnons", "method": {"name": "r²SCAN+U (U = 2.4 eV on Ni) fit to collinear orders' energies, with a classical Monte Carlo", "program": "The DFT code and UppASD 6.0.2", "known_error": "On oxides and fluorides with a U it was mostly too low, and came within a quarter of the measured ordering temperature for 7 of 9 in our first test but only 1 of 11 in a second, where it gave 0.1 to 2 times the measured one, and it was far too high for a ferromagnetic iodide."}, "notes": ["These values belong to the calculated collinear order, which may well not be the real one, and another order would have others.", "The couplings are from the energies of collinear orders, with the relaxed crystal held. 12 runs were made, in cells of up to 36 atoms. The k-meshes have 24 to 75 points.", "The Curie–Weiss temperature is much rougher than an ordering temperature, and can have the wrong sign where couplings compete.", "A coupling's neighbours are the number of such pairs that an atom of its first site has, on average.", "With the same couplings, quantum spins S would have mean-field and Curie–Weiss temperatures (S + 1)/S times as large as these classical ones.", "With a U the couplings and magnons may still be too strong. Classical spins order too low, which can hide that in the temperature.", "The values leave out spin–orbit coupling.", "The remaining notes are on the crystal's structure and ground state.", "In our tests on oxides of divalent Mn or Ni, the gap in r²SCAN with a U was mostly too narrow, by up to 1.8 eV.", "r²SCAN+U can choose the wrong magnetic order, or give one to a crystal that really has none."], "caution": "Some of these results are doubtful; see the notes after them.", "values": {"neel_temperature_K": 1.0, "mean_field_temperature_K": 15, "curie_weiss_temperature_K": -18, "model_keeps_the_order": null, "magnon_bandwidth_meV": null, "mean_spins_with_what_they_induce_μB": {"Ni": 2.0}, "chief_couplings": [{"pair": "Ni–Ni", "distance_Å": 4.78, "neighbours": 4, "spins": "half opposed", "J_meV": -0.06}, {"pair": "Ni–Ni", "distance_Å": 5.8, "neighbours": 4, "spins": "half opposed", "J_meV": -0.15}, {"pair": "Ni–Ni", "distance_Å": 5.8, "neighbours": 4, "spins": "half opposed", "J_meV": 0.02}, {"pair": "Ni–Ni", "distance_Å": 6.77, "neighbours": 2, "spins": "opposed", "J_meV": -1.89}]}, "structure": {"cell": {"a": 4.785, "c": 9.419}, "sites": [["Bi", "2a", 0, 0, 0], ["Ni", "2a", 0, 0, 0.3305], ["Ta", "2a", 0, 0, 0.6623], ["O", "4c", 0.1908, 0.1908, 0.5063], ["O", "4c", 0.1938, 0.1938, 0.8244], ["O", "4c", 0.2036, 0.2036, 0.1674]], "relaxed_in": "r²SCAN+U (U = 2.4 eV on Ni)", "starting_structure": "a calculated one from the Alexandria database"}, "ground_state": {"method": "r²SCAN+U", "program": "dft", "energy_above_hull_meV_per_atom": 60, "magnetic_order": "antiferromagnetic"}, "notes_on_the_results": {"notes": ["They are fitted to E = −Σ J e·e over pairs of unit vectors, so a positive J favours parallel spins. There are 4 couplings, out to 6.8 Å, which take in those of longer bonds. The fit misses the energies by 0.01 meV per spin, where those energies span 4.2 meV per spin.", "All of one atom's couplings add up to: Ni +3.77 meV. In such a sum each counts as positive where it favours this order. In the model, parallel spins lie 4.1 meV per spin above this order, with the structure held.", "Cooled in UppASD, the model ends in a spiral or canted state, 0.01 meV per spin below this order. That gain is 0.3% of the cooled state's energy. In that state the Ni–Ni pairs at 5.80 Å that are parallel in this order have a mean cosine of 0.00, and the Ni–Ni pairs at 5.80 Å that are opposed in this order have a mean cosine of 0.00. The gain is under twice what the fit misses its own energies by, so it doesn't show which state is really lower.", "In a classical Monte Carlo (UppASD) the cooled state orders at 1.0 K, against 15 K in mean field. That state isn't the collinear order that was calculated, but is nearly level with it and has no net moment either, so its temperatures are taken for the crystal's. In one direction its order has next to no stiffness, since its layers or chains are hardly coupled or since couplings cancel, and a lone layer or chain of such spins never quite orders. So the Monte Carlo's figure is only an estimate: the temperature at which the order spreads across the finite sample that was simulated, or across one of its layers. Whether and where the real crystal orders would depend on its anisotropy and on quantum fluctuations, which are left out."]}, "run_times": {"this_property": ["r²SCAN+U single point, 4 runs (36 atoms, spin-polarised): from 22 s (24 k-points) to 32 s (36 k-points) on 16 vCPUs (AMD EPYC), summing to 1.8 min.", "r²SCAN+U single point, 8 runs (spin-polarised): from 19 s (18 atoms, 75 k-points) to 59 s (36 atoms, 32 k-points) on 4 vCPUs (AMD EPYC), summing to 5.8 min.", "UppASD, classical Heisenberg Monte Carlo temperature scan with the model's ground state (4 spins and 28 couplings per cell, supercells of some thousands of spins): 44 s on 16 vCPUs (AMD EPYC).", "Together these used 63 vCPU-minutes."]}}